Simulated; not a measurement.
{"series": "A free film of ZrO2 with faces that come from the fluorite cube's {111}, 8 layers of cations thick, at its crystal's own lattice, with 4 × (H2O taken up) on each face of the cell", "what_changes": "the phase and its face", "about": "These values are gathered from the members' own records, and the series may have further members that aren't given here. A pair of members is compared in the methods that have both. The methods disagree on it if two put it in opposite orders, each by more than any stated margin, and it's otherwise too close to tell if one is within that margin. Signs are counted likewise. A percentage is null where the mean size is within the margin. Agreement between methods doesn't show that they're right.", "quantities": [{"quantity": "the mean surface energy of its two faces, against free H2O at 0 K, in J/m²", "methods_and_checks": ["Single points, in VASP unless another code is named, on r²SCAN+rVV10 structures that the learned potential PET-MAD searched, at 0 K with static nuclei. One-shot HSE06 is HSE06's energy and levels on r²SCAN+rVV10's orbitals, without self-consistency. r²SCAN+rVV10's adsorption energies of water, with no vibrations, against 10 heats measured on oxides' powders: 39% off on average (our mark is 25%), and 10 are too large in size; the changes between them are 59% off (mark 50%), and 26 of 33 go the right way. This missed our marks. r²SCAN+rVV10's adsorption energies of water and ammonia, with no vibrations, against 6 from thermal desorption off single faces of TiO2 and MgO: 24% off on average (our mark is 25%), and 5 are too large in size; the changes between them are 40% off (mark 50%), and 6 of 6 go the right way. This met our marks. r²SCAN+rVV10's surface energies with water, against 7 measured on powders: 62% off on average (our mark is 25%), and 0 are too large in size; the changes between them are 92% off (mark 50%), and 13 of 17 go the right way. This missed our marks. A search with twice the effort, from another seed, found a lower form, by over 0.02 J/m², in 3 of 34 films with an ending or moved ions that keep their phase. The largest gain was 0.09 J/m², or 8% of their mean surface energy. The records give the forms so found, but a film with no such start may have missed as much."], "members": [{"member": "monoclinic (P2₁/c), (-111)", "note": "Some of its molecules are on no cation, and its levels depend on how those are turned, so they aren't compared.", "r²SCAN+rVV10": -0.396, "r²SCAN": -0.422, "PBEsol": -0.502, "LDA": -0.809, "one-shot HSE06": -0.301}, {"member": "monoclinic (P2₁/c), (111)", "r²SCAN+rVV10": -0.164, "r²SCAN": -0.194, "PBEsol": -0.23, "LDA": -0.512, "one-shot HSE06": -0.071}, {"member": "polar orthorhombic (Pca2₁), (111)", "note": "Its faces have over 11 μC/cm² of uncancelled charge. Some of its molecules are on no cation, and its levels depend on how those are turned, so they aren't compared."}, {"member": "tetragonal (P4₂/nmc), (101)", "r²SCAN+rVV10": -0.292, "r²SCAN": -0.324, "PBEsol": -0.335, "LDA": -0.642, "one-shot HSE06": -0.174}], "agreement": {"margin": 0.02, "all methods": {"on_each_member's_sign": {"agree": 3, "disagree": 0}, "on_each_pair's_order": {"agree": 3, "disagree": 0}}, "r²SCAN against r²SCAN+rVV10": {"on_each_member's_sign": {"agree": 3, "disagree": 0}, "on_each_pair's_order": {"agree": 3, "disagree": 0}, "mean_difference": -0.0293, "mean_absolute_difference_as_percent_of_the_mean_size": 10.3, "mean_absolute_difference_in_changes_between_members_as_percent_of_their_mean_size": 2.6}, "PBEsol against r²SCAN+rVV10": {"on_each_member's_sign": {"agree": 3, "disagree": 0}, "on_each_pair's_order": {"agree": 3, "disagree": 0}, "mean_difference": -0.0717, "mean_absolute_difference_as_percent_of_the_mean_size": 25.2, "mean_absolute_difference_in_changes_between_members_as_percent_of_their_mean_size": 27.2}, "LDA against r²SCAN+rVV10": {"on_each_member's_sign": {"agree": 3, "disagree": 0}, "on_each_pair's_order": {"agree": 3, "disagree": 0}, "mean_difference": -0.37, "mean_absolute_difference_as_percent_of_the_mean_size": 130.4, "mean_absolute_difference_in_changes_between_members_as_percent_of_their_mean_size": 28.0}, "one-shot HSE06 against r²SCAN+rVV10": {"on_each_member's_sign": {"agree": 3, "disagree": 0}, "on_each_pair's_order": {"agree": 3, "disagree": 0}, "mean_difference": 0.102, "mean_absolute_difference_as_percent_of_the_mean_size": 35.9, "mean_absolute_difference_in_changes_between_members_as_percent_of_their_mean_size": 10.8}}}, {"quantity": "the film's energy over the compound's usual crystal, against free H2O at 0 K, in meV per cation", "methods_and_checks": ["Single points, in VASP unless another code is named, on r²SCAN+rVV10 structures that the learned potential PET-MAD searched, at 0 K with static nuclei. One-shot HSE06 is HSE06's energy and levels on r²SCAN+rVV10's orbitals, without self-consistency. r²SCAN+rVV10's adsorption energies of water, with no vibrations, against 10 heats measured on oxides' powders: 39% off on average (our mark is 25%), and 10 are too large in size; the changes between them are 59% off (mark 50%), and 26 of 33 go the right way. This missed our marks. r²SCAN+rVV10's adsorption energies of water and ammonia, with no vibrations, against 6 from thermal desorption off single faces of TiO2 and MgO: 24% off on average (our mark is 25%), and 5 are too large in size; the changes between them are 40% off (mark 50%), and 6 of 6 go the right way. This met our marks. r²SCAN+rVV10's surface energies with water, against 7 measured on powders: 62% off on average (our mark is 25%), and 0 are too large in size; the changes between them are 92% off (mark 50%), and 13 of 17 go the right way. This missed our marks. A search with twice the effort, from another seed, found a lower form, by over 0.02 J/m², in 3 of 34 films with an ending or moved ions that keep their phase. The largest gain was 0.09 J/m², or 8% of their mean surface energy. The records give the forms so found, but a film with no such start may have missed as much."], "members": [{"member": "monoclinic (P2₁/c), (-111)", "note": "Some of its molecules are on no cation, and its levels depend on how those are turned, so they aren't compared.", "r²SCAN+rVV10": -68.5, "r²SCAN": -73.1, "PBEsol": -86.9, "LDA": -140.0, "one-shot HSE06": -52.0}, {"member": "monoclinic (P2₁/c), (111)", "r²SCAN+rVV10": -31.6, "r²SCAN": -37.4, "PBEsol": -44.4, "LDA": -98.7, "one-shot HSE06": -13.7}, {"member": "polar orthorhombic (Pca2₁), (111)", "note": "Its faces have over 11 μC/cm² of uncancelled charge. Some of its molecules are on no cation, and its levels depend on how those are turned, so they aren't compared.", "r²SCAN+rVV10": 18.7, "r²SCAN": 25.8, "PBEsol": 17.8, "LDA": -50.3, "one-shot HSE06": 57.3}, {"member": "tetragonal (P4₂/nmc), (101)", "r²SCAN+rVV10": 9.1, "r²SCAN": 22.3, "PBEsol": 19.3, "LDA": -59.1, "one-shot HSE06": 65.7}], "agreement": {"margin": 3.0, "all methods": {"on_each_member's_sign": {"agree": 2, "disagree": 2}, "on_each_pair's_order": {"agree": 5, "disagree": 1}}, "r²SCAN against r²SCAN+rVV10": {"on_each_member's_sign": {"agree": 4, "disagree": 0}, "on_each_pair's_order": {"agree": 6, "disagree": 0}, "mean_difference": 2.48, "mean_absolute_difference_as_percent_of_the_mean_size": 24.0, "mean_absolute_difference_in_changes_between_members_as_percent_of_their_mean_size": 22.7}, "PBEsol against r²SCAN+rVV10": {"on_each_member's_sign": {"agree": 4, "disagree": 0}, "on_each_pair's_order": {"agree": 5, "disagree": 0, "too_close_to_tell": 1}, "mean_difference": -5.47, "mean_absolute_difference_as_percent_of_the_mean_size": 33.1, "mean_absolute_difference_in_changes_between_members_as_percent_of_their_mean_size": 32.3}, "LDA against r²SCAN+rVV10": {"on_each_member's_sign": {"agree": 2, "disagree": 2}, "on_each_pair's_order": {"agree": 6, "disagree": 0}, "mean_difference": -69.0, "mean_absolute_difference_as_percent_of_the_mean_size": 215.6, "mean_absolute_difference_in_changes_between_members_as_percent_of_their_mean_size": 4.6}, "one-shot HSE06 against r²SCAN+rVV10": {"on_each_member's_sign": {"agree": 4, "disagree": 0}, "on_each_pair's_order": {"agree": 5, "disagree": 1}, "mean_difference": 32.4, "mean_absolute_difference_as_percent_of_the_mean_size": 101.3, "mean_absolute_difference_in_changes_between_members_as_percent_of_their_mean_size": 46.6}}}, {"quantity": "the film's gap, in eV", "methods_and_checks": ["Single points, in VASP unless another code is named, on r²SCAN+rVV10 structures that the learned potential PET-MAD searched, at 0 K with static nuclei. One-shot HSE06 is HSE06's energy and levels on r²SCAN+rVV10's orbitals, without self-consistency. The crystals' ionisation energies in HSE06, one-shot or self-consistent, against 9 from photoemission on oxides and GaN: 7% off on average (our mark is 10%), and 3 are too large in size; the changes between them are 71% off (mark 50%), and 24 of 27 go the right way. This missed our marks. A search with twice the effort, from another seed, found a lower form, by over 0.02 J/m², in 3 of 34 films with an ending or moved ions that keep their phase. The largest gain was 0.09 J/m², or 8% of their mean surface energy. The records give the forms so found, but a film with no such start may have missed as much. With hydrogen on the faces, the levels depend on which of several nearly tied arrangements is lowest. In 33 of our first 94 watered films with several forms, those within 0.1 eV of each other differed by over 0.5 eV in the vacuum's step, and by up to 1.9 eV, or 30% of an ionisation energy. One-shot gaps are wider than self-consistent ones by 10% in TiO2, 32% in CeO2, and within 5% of them in our other compounds that had both."], "members": [{"member": "monoclinic (P2₁/c), (-111)", "note": "Some of its molecules are on no cation, and its levels depend on how those are turned, so they aren't compared."}, {"member": "monoclinic (P2₁/c), (111)", "r²SCAN+rVV10": 4.21, "one-shot HSE06": 5.38}, {"member": "polar orthorhombic (Pca2₁), (111)", "note": "Its faces have over 11 μC/cm² of uncancelled charge. Some of its molecules are on no cation, and its levels depend on how those are turned, so they aren't compared."}, {"member": "tetragonal (P4₂/nmc), (101)", "r²SCAN+rVV10": 4.67, "one-shot HSE06": 5.68}], "agreement": {"margin": 0.05, "one-shot HSE06 against r²SCAN+rVV10": {"on_each_member's_sign": {"agree": 2, "disagree": 0}, "on_each_pair's_order": {"agree": 1, "disagree": 0}, "mean_difference": 1.09, "mean_absolute_difference_as_percent_of_the_mean_size": 24.5, "mean_absolute_difference_in_changes_between_members_as_percent_of_their_mean_size": 34.8}}}, {"quantity": "the crystal's ionisation energy through the film's faces, as their mean, in eV", "methods_and_checks": ["Single points, in VASP unless another code is named, on r²SCAN+rVV10 structures that the learned potential PET-MAD searched, at 0 K with static nuclei. One-shot HSE06 is HSE06's energy and levels on r²SCAN+rVV10's orbitals, without self-consistency. The crystals' ionisation energies in HSE06, one-shot or self-consistent, against 9 from photoemission on oxides and GaN: 7% off on average (our mark is 10%), and 3 are too large in size; the changes between them are 71% off (mark 50%), and 24 of 27 go the right way. This missed our marks. A search with twice the effort, from another seed, found a lower form, by over 0.02 J/m², in 3 of 34 films with an ending or moved ions that keep their phase. The largest gain was 0.09 J/m², or 8% of their mean surface energy. The records give the forms so found, but a film with no such start may have missed as much. With hydrogen on the faces, the levels depend on which of several nearly tied arrangements is lowest. In 33 of our first 94 watered films with several forms, those within 0.1 eV of each other differed by over 0.5 eV in the vacuum's step, and by up to 1.9 eV, or 30% of an ionisation energy. One-shot gaps are wider than self-consistent ones by 10% in TiO2, 32% in CeO2, and within 5% of them in our other compounds that had both."], "members": [{"member": "monoclinic (P2₁/c), (-111)", "note": "Some of its molecules are on no cation, and its levels depend on how those are turned, so they aren't compared."}, {"member": "monoclinic (P2₁/c), (111)", "r²SCAN+rVV10": 6.42, "one-shot HSE06": 7.15}, {"member": "polar orthorhombic (Pca2₁), (111)", "note": "Its faces have over 11 μC/cm² of uncancelled charge. Some of its molecules are on no cation, and its levels depend on how those are turned, so they aren't compared."}, {"member": "tetragonal (P4₂/nmc), (101)", "r²SCAN+rVV10": 5.88, "one-shot HSE06": 6.6}], "agreement": {"margin": 0.05, "one-shot HSE06 against r²SCAN+rVV10": {"on_each_member's_sign": {"agree": 2, "disagree": 0}, "on_each_pair's_order": {"agree": 1, "disagree": 0}, "mean_difference": 0.725, "mean_absolute_difference_as_percent_of_the_mean_size": 11.8, "mean_absolute_difference_in_changes_between_members_as_percent_of_their_mean_size": 1.9}}}, {"quantity": "the energy of the change from the bare film, against free H2O at 0 K, in eV for each (H2O taken up)", "methods_and_checks": ["Single points, in VASP unless another code is named, on r²SCAN+rVV10 structures that the learned potential PET-MAD searched, at 0 K with static nuclei. One-shot HSE06 is HSE06's energy and levels on r²SCAN+rVV10's orbitals, without self-consistency. r²SCAN+rVV10's adsorption energies of water, with no vibrations, against 10 heats measured on oxides' powders: 39% off on average (our mark is 25%), and 10 are too large in size; the changes between them are 59% off (mark 50%), and 26 of 33 go the right way. This missed our marks. r²SCAN+rVV10's adsorption energies of water and ammonia, with no vibrations, against 6 from thermal desorption off single faces of TiO2 and MgO: 24% off on average (our mark is 25%), and 5 are too large in size; the changes between them are 40% off (mark 50%), and 6 of 6 go the right way. This met our marks. r²SCAN+rVV10's surface energies with water, against 7 measured on powders: 62% off on average (our mark is 25%), and 0 are too large in size; the changes between them are 92% off (mark 50%), and 13 of 17 go the right way. This missed our marks. A search with twice the effort, from another seed, found a lower form, by over 0.02 J/m², in 3 of 34 films with an ending or moved ions that keep their phase. The largest gain was 0.09 J/m², or 8% of their mean surface energy. The records give the forms so found, but a film with no such start may have missed as much."], "members": [{"member": "monoclinic (P2₁/c), (-111)", "note": "Some of its molecules are on no cation, and its levels depend on how those are turned, so they aren't compared.", "r²SCAN+rVV10": -1.217, "r²SCAN": -1.08, "PBEsol": -1.095, "LDA": -1.455, "one-shot HSE06": -0.929}, {"member": "monoclinic (P2₁/c), (111)", "r²SCAN+rVV10": -1.333, "r²SCAN": -1.183, "PBEsol": -1.167, "LDA": -1.566, "one-shot HSE06": -1.013}, {"member": "polar orthorhombic (Pca2₁), (111)", "note": "Its faces have over 11 μC/cm² of uncancelled charge. Some of its molecules are on no cation, and its levels depend on how those are turned, so they aren't compared.", "r²SCAN+rVV10": -1.264, "r²SCAN": -1.119, "PBEsol": -1.122, "LDA": -1.523, "one-shot HSE06": -0.963}, {"member": "tetragonal (P4₂/nmc), (101)", "r²SCAN+rVV10": -1.245, "r²SCAN": -1.109, "PBEsol": -1.083, "LDA": -1.457, "one-shot HSE06": -0.947}], "agreement": {"margin": 0.03, "all methods": {"on_each_member's_sign": {"agree": 4, "disagree": 0}, "on_each_pair's_order": {"agree": 3, "disagree": 0, "too_close_to_tell": 3}}, "r²SCAN against r²SCAN+rVV10": {"on_each_member's_sign": {"agree": 4, "disagree": 0}, "on_each_pair's_order": {"agree": 4, "disagree": 0, "too_close_to_tell": 2}, "mean_difference": 0.142, "mean_absolute_difference_as_percent_of_the_mean_size": 11.2, "mean_absolute_difference_in_changes_between_members_as_percent_of_their_mean_size": 13.6}, "PBEsol against r²SCAN+rVV10": {"on_each_member's_sign": {"agree": 4, "disagree": 0}, "on_each_pair's_order": {"agree": 3, "disagree": 0, "too_close_to_tell": 3}, "mean_difference": 0.148, "mean_absolute_difference_as_percent_of_the_mean_size": 11.7, "mean_absolute_difference_in_changes_between_members_as_percent_of_their_mean_size": 41.4}, "LDA against r²SCAN+rVV10": {"on_each_member's_sign": {"agree": 4, "disagree": 0}, "on_each_pair's_order": {"agree": 4, "disagree": 0, "too_close_to_tell": 2}, "mean_difference": -0.235, "mean_absolute_difference_as_percent_of_the_mean_size": 18.6, "mean_absolute_difference_in_changes_between_members_as_percent_of_their_mean_size": 39.8}, "one-shot HSE06 against r²SCAN+rVV10": {"on_each_member's_sign": {"agree": 4, "disagree": 0}, "on_each_pair's_order": {"agree": 4, "disagree": 0, "too_close_to_tell": 2}, "mean_difference": 0.302, "mean_absolute_difference_as_percent_of_the_mean_size": 23.9, "mean_absolute_difference_in_changes_between_members_as_percent_of_their_mean_size": 27.0}}}, {"quantity": "the mean surface stress, in N/m", "methods_and_checks": ["Single points, in VASP unless another code is named, on r²SCAN+rVV10 structures that the learned potential PET-MAD searched, at 0 K with static nuclei. One-shot HSE06 is HSE06's energy and levels on r²SCAN+rVV10's orbitals, without self-consistency. It hasn't been checked against measurements. A search with twice the effort, from another seed, found a lower form, by over 0.02 J/m², in 3 of 34 films with an ending or moved ions that keep their phase. The largest gain was 0.09 J/m², or 8% of their mean surface energy. The records give the forms so found, but a film with no such start may have missed as much."], "members": [{"member": "monoclinic (P2₁/c), (-111)", "note": "Some of its molecules are on no cation, and its levels depend on how those are turned, so they aren't compared.", "r²SCAN+rVV10": 1.44}, {"member": "monoclinic (P2₁/c), (111)", "r²SCAN+rVV10": 0.33}, {"member": "polar orthorhombic (Pca2₁), (111)", "note": "Its faces have over 11 μC/cm² of uncancelled charge. Some of its molecules are on no cation, and its levels depend on how those are turned, so they aren't compared."}, {"member": "tetragonal (P4₂/nmc), (101)", "r²SCAN+rVV10": -0.01}]}]}